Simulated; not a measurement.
{"formula": "FrFe2Cl6", "space_group": "C2", "property": "refractive index and optical absorption", "method": {"name": "r²SCAN+U+rVV10 by independent particles, moved to HSE06's gap, without excitons, local fields, phonons or spin–orbit coupling", "program": "dft", "known_error": "We have no test on magnets, and in our tests on 54 other crystals with direct gaps over 1.2 eV, it missed the refractive index measured below the gap by 3% on average."}, "notes": ["In a magnet one shift for all transitions is crude, and those within an ion's own shell, which colour many such crystals, are missing.", "The onsets share the error of HSE06's gap. In our tests on 44 magnetic insulators of 3d metals, HSE06 missed the measured gap, mostly an edge of absorption, by 0.7 eV on average, and was usually too wide.", "Coordinates of k are in the reciprocal axes of the conventional cell.", "The remaining notes are on the crystal's structure and ground state.", "Nearly all the compounds of Fr from which the hull is built are copies of like elements' compounds, so a missing competing phase is likelier than usual.", "In our tests on five chlorides and bromides, the gap in r²SCAN with a U was up to 1.5 eV too narrow.", "r²SCAN+U+rVV10 can choose the wrong magnetic order, or give one to a crystal that really has none.", "With a U, an order of the d orbitals can distort a crystal far more than it really does."], "caution": "Some of these results are doubtful; see the notes after them.", "values": {"refractive_index_at_long_wavelengths": 1.74, "electronic_permittivity": 3.02, "refractive_index_at_589_nm": 1.8, "refractive_index_at_589_nm_by_polarisation": {"at 17° from a": 1.77, "at 27° from c": 1.81, "along b": 1.82}, "birefringence_at_long_wavelengths": 0.03, "birefringence_at_589_nm": 0.052, "abbe_number": null, "onset_of_direct_absorption_at_1_per_μm_eV": 2.59, "onset_above_band_gap_eV": 0.86, "onset_of_direct_absorption_at_10_per_μm_eV": 3.48, "direct_absorption_at_589_nm_per_μm": 0.17, "efficiency_of_an_ideal_solar_cell_0.5_μm_thick_by_direct_absorption_percent": 8.9}, "structure": {"cell": {"a": 13.019, "b": 14.987, "c": 6.152, "beta": 99.89}, "sites": [["Fr", "2a", 0, 0, 0], ["Fr", "2b", 0, 0.286, 0.5], ["Fe", "4c", 0.1853, 0.5736, 0.3915], ["Fe", "4c", 0.1944, 0.7238, 0.8787], ["Cl", "4c", 0.112, 0.8392, 0.7094], ["Cl", "4c", 0.1211, 0.4554, 0.2157], ["Cl", "4c", 0.1266, 0.6999, 0.2178], ["Cl", "4c", 0.1315, 0.2146, 0.0413], ["Cl", "4c", 0.1313, 0.5807, 0.719], ["Cl", "4c", 0.1431, 0.0729, 0.549]], "relaxed_in": "r²SCAN+U+rVV10 (U = 2.5 eV on Fe)", "starting_structure": "a guess, made by putting other elements into another crystal's structure, with its cell estimated from like compounds, by learned potentials and a fit to DFT's volumes"}, "ground_state": {"method": "r²SCAN+U+rVV10", "program": "dft", "energy_above_hull_meV_per_atom": 104, "magnetic_order": "antiferromagnetic"}, "notes_on_the_results": {"notes": ["Every transition is moved up by 0.52 eV, which makes the least direct gap 1.82 eV, as in HSE06. The band gap in HSE06 is 1.73 eV, and without phonons nothing is absorbed between the two.", "The transition across r²SCAN+U+rVV10's least direct gap, at the zone-boundary point k = (0, 1, 0), is forbidden or nearly so: its Kane energy 2|p|²/m is under 0.01 eV. No transition at that point up to 3.0 eV higher has a mean Kane energy of 1 eV.", "Direct absorption that is under 1 per μm, but can still matter in a thick piece, begins at the least direct gap of 1.82 eV.", "Some polarisation reaches 1 per μm at 1.83 eV, and each has done so by 2.59 eV. But they don't all reach it at once until 2.76 eV.", "Up to 9 eV, the mean ε₂, smoothed by 0.1 eV, has peaks of 1.4 at 3.7 eV, 1.4 at 5.5 eV and 1.3 at 7.1 eV.", "Light of 589 nm lies above the direct gap, so the index there is the real part of a complex one, which we haven't tested and which can change fast with the wavelength. The mean index rises by 0.1267 from 656 to 486 nm, for an Abbe number of 6.3, which doesn't count, since the crystal absorbs at or near those wavelengths.", "Sunlight (AM1.5G) offers 21.6 mA/cm² above the band gap of 1.73 eV, of which a film 500 nm thick on a mirror, with no reflection at its front, absorbs 6.9 by direct transitions. With only the radiative loss of a perfect absorber with that gap, a film's efficiency would be 8.9%.", "The remaining notes are on the crystal's structure and ground state.", "The crystal's relaxation began in space group C2/c with 18 atoms in the primitive cell, and didn't keep that symmetry."]}, "run_times": {"this_property": ["HSE06 single point with band energies (18 atoms, 8 k-points, bands at 2 k-points, spin-polarised): 27 s on 32 vCPUs (AMD EPYC).", "r²SCAN+U+rVV10 single point with independent-particle optics, 2 runs (18 atoms, 72 k-points, spin-polarised): 9.2 min (1 k-point for the optics, 50 empty bands) and 41 min (122 empty bands, k·p interpolation between the k-points) on 16 vCPUs (Intel Xeon).", "Together these used 14 vCPU-hours."]}}